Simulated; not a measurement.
{"formula": "V12FeCo3", "space_group": "Pmmm", "property": "electric field gradients and quadrupole couplings", "method": {"name": "r²SCAN", "program": "dft", "known_error": "In our tests on 74 crystals, none a known magnet or with a U, 83 quadrupole couplings lay typically 10% from the measured ones, but small ones can be far off, and in four salts with nearly degenerate d orbitals Fe's Mössbauer splittings were mostly 1.6 to 3 times too large."}, "notes": ["The gradients are for atoms at rest. Vzz is the tensor's principal value of largest size. A coupling is the size of eQVzz/h, for the isotope's tabulated quadrupole moment Q (Stone, IAEA, INDC(NDS)-0833, 2021). A site's number counts its element's sites in the structure's order.", "The gradients are those of the magnetic state, whose order, uneven filling of the orbitals or slight distortion can give a site a gradient or an asymmetry that the structure's symmetry forbids. Where it makes a site's atoms differ, the largest is given. An NQR line leaves out the hyperfine field of that order, which would split it.", "The remaining notes are on the crystal's structure and ground state.", "r²SCAN can give a metal moments that are too large, or that the real one lacks, and can choose the wrong order."], "caution": "Some of these results are doubtful; see the notes after them.", "values": {"sites": {"V1": {"Vzz_1e21_V_per_m2": 4.11, "asymmetry": 0.23, "Vzz_axis": "along a (towards a neighbouring V)", "isotope": "51V", "quadrupole_coupling_size_MHz": 5.16, "highest_NQR_line_MHz": 1.1}, "V2": {"Vzz_1e21_V_per_m2": 3.47, "asymmetry": 0.03, "Vzz_axis": "along a (towards a neighbouring V)", "isotope": "51V", "quadrupole_coupling_size_MHz": 4.36, "highest_NQR_line_MHz": 0.934}, "V3": {"Vzz_1e21_V_per_m2": 3.8, "asymmetry": 0.24, "Vzz_axis": "along c (towards a neighbouring V)", "isotope": "51V", "quadrupole_coupling_size_MHz": 4.77, "highest_NQR_line_MHz": 1.02}, "V4": {"Vzz_1e21_V_per_m2": 3.74, "asymmetry": 0.01, "Vzz_axis": "along c (towards a neighbouring V)", "isotope": "51V", "quadrupole_coupling_size_MHz": 4.71, "highest_NQR_line_MHz": 1.01}, "V5": {"Vzz_1e21_V_per_m2": 3.77, "asymmetry": 0.12, "Vzz_axis": "along b (towards a neighbouring V)", "isotope": "51V", "quadrupole_coupling_size_MHz": 4.74, "highest_NQR_line_MHz": 1.01}, "Fe": {"Vzz_1e21_V_per_m2": null}, "Co1": {"Vzz_1e21_V_per_m2": -0.27, "asymmetry": 0.8, "isotope": "59Co", "quadrupole_coupling_size_MHz": 2.79, "highest_NQR_line_MHz": 0.557}, "Co2": {"Vzz_1e21_V_per_m2": null}}}, "structure": {"cell": {"a": 4.618, "b": 4.619, "c": 9.235}, "sites": [["V", "2i", 0.2506, 0, 0], ["V", "2j", 0.2501, 0, 0.5], ["V", "2r", 0, 0.5, 0.1254], ["V", "2r", 0, 0.5, 0.3756], ["V", "4v", 0.5, 0.2504, 0.2494], ["Fe", "1f", 0.5, 0.5, 0], ["Co", "1h", 0.5, 0.5, 0.5], ["Co", "2q", 0, 0, 0.2509]], "relaxed_in": "r²SCAN", "starting_structure": "a guess, made by putting other elements into another crystal's structure, and relaxing or resizing it with learned potentials"}, "ground_state": {"method": "r²SCAN", "program": "dft", "energy_above_hull_meV_per_atom": 0, "magnetic_order": "antiferromagnetic"}, "notes_on_the_results": {"notes": ["In 10²¹ V/m², Vzz comes out as −0.16 (asymmetry 0.05) at Fe and +0.06 (asymmetry 0.58) at Co2. That isn't given as a value, since it changes much with the k-points.", "By Löwdin's projections, V1's d orbitals hold 4.04 electrons, and dxy + dx²−y² − (dxz + dyz)/2 − dz² is −0.36, with z along the axis of Vzz; V3's d orbitals hold 4.03 electrons, and dxy + dx²−y² − (dxz + dyz)/2 − dz² is −0.35, with z along the axis of Vzz; V5's d orbitals hold 4.03 electrons, and dxy + dx²−y² − (dxz + dyz)/2 − dz² is −0.37, with z along the axis of Vzz. These counts move charge from anions to cations, so they compare only between sites with like neighbours, and to about 0.03 electron. A positive imbalance makes Vzz more positive, but uneven p orbitals, which aren't counted, often outweigh it.", "At Co1, a coarser mesh of k-points may change the gradient by up to a quarter, or by 0.04 × 10²¹ V/m² where it is small.", "Where the asymmetry is near 1, Vzz's sign and axis say little."]}, "run_times": {"this_property": ["r²SCAN single point with electric field gradients, 2 runs (32 atoms, spin-polarised): 2.6 min (256 k-points) and 3.3 min (150 k-points) on 16 vCPUs (AMD EPYC).", "r²SCAN single point (32 atoms, 256 k-points, spin-polarised): 2.5 min on 16 vCPUs (AMD EPYC).", "Together these used 2.2 vCPU-hours."]}}